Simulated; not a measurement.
{"formula": "CoIr", "space_group": "Cm", "property": "plasma frequency and Fermi velocity", "method": {"name": "r²SCAN", "program": "The DFT code and BoltzTraP2 26.3.1", "known_error": "In our tests on 28 metals, its plasma frequencies missed the measured ones by 13% in the median and were mostly too high, most of all in the magnets Fe and FeSn, at 1.7 and 2.6 times the measured."}, "notes": ["BoltzTraP2 interpolated the bands from 1926 irreducible k-points. The sums over the Fermi surface are at 300 K, without spin–orbit coupling. The plasma frequency is Drude's, unscreened. All electrons are taken to have one mean free path λ, which isn't calculated. Correlations that make electrons heavier are left out.", "These are the figures of the magnetic order that is given, and can change much with that order.", "The remaining notes are on the crystal's structure and ground state.", "r²SCAN puts the magnetic metals Cr, Fe and Co too low in energy beside many of their compounds, so one that has been made can seem unstable, most of all where that element is among its competing phases.", "r²SCAN can give a metal moments that are too large, or that the real one lacks, and can choose the wrong order."], "caution": "The crystal's structure or ground state is in some doubt; see the notes after the results.", "structure": {"cell": {"a": 9.555, "b": 2.666, "c": 6.21, "beta": 104.71}, "sites": [["Co", "2a", 0, 0, 0], ["Co", "2a", 0.0561, 0, 0.6022], ["Co", "2a", 0.3948, 0, 0.2728], ["Ir", "2a", 0.3399, 0, 0.6641], ["Ir", "2a", 0.6668, 0, 0.3276], ["Ir", "2a", 0.7221, 0, 0.9399]], "relaxed_in": "r²SCAN", "starting_structure": "a calculated one from the Alexandria database"}, "values": {"plasma_frequency_eV": 4.81, "rms_fermi_velocity_1e5_m_per_s": 3.56, "resistivity_times_mean_free_path_1e-16_ohm_m2": 8.27, "lowest_plasma_frequency_eV": 4.07, "highest_plasma_frequency_eV": 5.4, "resistivity_times_mean_free_path_along_best_axis_1e-16_ohm_m2": 6.9, "resistivity_times_mean_free_path_along_worst_axis_1e-16_ohm_m2": 11.9, "spin_polarisation_of_current_percent": -7}, "ground_state": {"method": "r²SCAN", "program": "dft", "energy_above_hull_meV_per_atom": 28, "magnetic_order": "ferromagnetic"}, "notes_on_the_results": {"notes": ["The plasma frequency is 5.40 eV along b, 4.88 at 8° from a and 4.07 at 8° from the normal to the ab plane, with a root mean square of 4.81.", "The resistivity times λ is 6.90 × 10⁻¹⁶ Ω m² along b, 7.48 at 13° from a and 11.9 at 13° from the normal to the ab plane, with a harmonic mean of 8.27.", "The mean plasma frequency is 3.29 eV for the majority spin and 3.52 eV for the minority spin, which add in squares. In these sums the two spins have 0.37 and 0.53 states per eV and atom, with root-mean-square velocities of 3.80 and 3.38 × 10⁵ m/s. With one relaxation time, the current's spin polarisation is 7%, in favour of the minority spin.", "The remaining notes are on the crystal's structure and ground state.", "Another structure of this formula, one from the Materials Project in space group P-6m2, lies 17 meV per atom below the crystal."]}, "run_times": {"this_property": ["r²SCAN single point with band energies, 9 runs (6 atoms, 1,152 k-points, spin-polarised): from 27 s (bands at 264 k-points) to 45 s (bands at 482 k-points) on 16 vCPUs (AMD EPYC), summing to 5.1 min.", "BoltzTraP2, band interpolation and Boltzmann transport, 3 runs (6 atoms, 15 bands): from 11 s (264 irreducible k-points) to 33 s (1,926 irreducible k-points) on 4 vCPUs (AMD EPYC), summing to 60 s.", "Together these used 86 vCPU-minutes."]}}